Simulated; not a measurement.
{"formula": "NdAlGe", "space_group": "I4_1md", "property": "relaxed structure and ground state", "method": {"name": "BEEF-vdW", "program": "VASP 6.6.1", "in_general": "The crystal is relaxed with density functional theory in VASP, a plane-wave PAW code, using BEEF-vdW, a nonlocal van der Waals functional that was trained on molecules, solids and surfaces, with spin. DFT starts from a learned potential's guess (PET-MAD or PET-OMat) where that lies near the starting structure, and from the starting structure too where the guess goes far. A few collinear magnetic orders are tried wherever a moment survives, and the relaxation keeps the starting symmetry unless such an order lowers it. All this is at 0 K, for perfectly ordered crystals, without zero-point energy, spin–orbit coupling or a Hubbard U. VASP gives the energies, forces and stresses, and our own optimiser moves the atoms and the cell, with the stress corrected for the finite cutoff.", "caveats": ["Holding 4f in the core can leave false steps in formation energy against La and Lu, which keep it in the valence. We haven't measured them in BEEF-vdW. A frozen 4f shell overstates the lanthanides' contraction. In our r²SCAN tests against measured cells, insulators' volumes were typically 2% too large with Pr or Nd and 1 to 2% too small with Dy to Tm, against 0.5% too large with Y, La or Lu.", "Our PAW files hold the 4f electrons of Nd in the core, as those of a trivalent ion, so its 4f moments and levels are left out unless a method treats that shell by name."]}, "notes": ["Nd is calculated as trivalent, with its 4f electrons held in the core, so their moment and levels are left out.", "Holding 4f in the core can leave false steps in formation energy against La and Lu, which keep it in the valence. We haven't measured them in BEEF-vdW. A frozen 4f shell overstates the lanthanides' contraction. In our r²SCAN tests against measured cells, insulators' volumes were typically 2% too large with Pr or Nd and 1 to 2% too small with Dy to Tm, against 0.5% too large with Y, La or Lu."], "values": {"volume_Å3_per_atom": 22.52, "density_g_per_cm3": 5.99, "formation_energy_eV_per_atom": -0.655, "band_gap_eV": 0.0, "magnetic_order_without_4f_moments": "none"}, "structure": {"cell": {"a": 4.274, "c": 14.79}, "sites": [["Nd", "4a", 0, 0, 0], ["Al", "4a", 0, 0, 0.416], ["Ge", "4a", 0, 0, 0.582]], "relaxed_in": "BEEF-vdW", "starting_structure": "a calculated one from the Materials Project", "before_relaxation": {"space_group": "I4_1md", "cell": {"a": 4.268, "c": 14.655}, "sites": [["Nd", "4a", 0, 0, 0], ["Al", "4a", 0, 0, 0.416], ["Ge", "4a", 0, 0, 0.5821]]}}, "notes_on_the_results": {"notes": ["Relaxed NdAlGe: space group I4_1md, 6 atoms in the primitive cell, 22.52 Å³ per atom, 5.99 g/cm³", "Neighbours: Nd has 6 Al (2 at 3.26 and 4 at 3.27 Å) and 6 Ge (4 at 3.26 and 2 at 3.28 Å). Al has 3 Ge (1 at 2.45 and 2 at 2.47 Å) and 6 Nd (2 at 3.26 and 4 at 3.27 Å). Ge has 3 Al (1 at 2.45 and 2 at 2.47 Å) and 6 Nd (4 at 3.26 and 2 at 3.28 Å).", "Formation energy: −0.655 eV per atom, from double hcp Nd (space group P6_3/mmc), fcc Al (space group Fm-3m) and Ge (space group Fd-3m).", "Magnetism: no moments. No lower state came from starting with parallel spins. Nd's 4f moment is left out, since its 4f electrons are held in the core.", "Band gap (BEEF-vdW): none, as the valence and conduction bands overlap, by at least 0.21 eV. The density of states at the Fermi level, averaged over about 0.1 eV, is 0.07 per eV per atom."]}, "run_times": {"this_calculation": ["VASP, BEEF-vdW single point, 4 runs (6 atoms): from 17 s (36 k-points, spin-polarised, light settings) to 54 s (243 k-points, spin-polarised, light settings) on 16 vCPUs, summing to 2.4 min.", "The learned potential PET-OMat, finite-difference Hessian to precondition DFT's relaxation, 3 runs (6 atoms): 8 to 11 s each on 4 vCPUs (Intel Xeon), summing to 27 s.", "VASP, BEEF-vdW relaxation, 3 runs (6 atoms): from 68 s (64 k-points, 4 steps) to 1.9 min (400 k-points, 3 steps) on 16 vCPUs (AMD EPYC), summing to 4.5 min.", "VASP, BEEF-vdW single point with band energies (6 atoms, 400 k-points, bands at 476 k-points): 3.5 min on 16 vCPUs (AMD EPYC).", "Together these used 2.8 vCPU-hours."]}}